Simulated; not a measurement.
{"material": "amorphous SiO₂/largely crystalline HfO₂ with an oxide layer of 50% Al and 50% Ta", "family": "dipole layers between amorphous silica and largely crystalline hafnia", "design": {"dopant": "Ta", "codopant": "Al", "share": 50}, "added_cations_1e14_per_cm2": {"Al": 3.63, "Ta": 3.63}, "method": "Learned potentials made this structure. NEP89 quenched the two films, and PET-MAD relaxed them, and then, with every mass set to 25 u, melted the middle of the stack at 5000 K, held it at 3200 K for 4.5 ps, cooled it to 1400 K in 9 ps and then to 100 K, and relaxed it. r²SCAN at 500 eV (PAW, Γ point, dipole correction) then relaxed it for up to 12 steps, towards 0.12 eV/Å. Atoms tagged 0 stayed where the potentials put them, and those tagged 2 moved as one body. The undoped stacks' and crystalline oxides' values were calculated beforehand in the DFT code, with the same PAW files. A threshold shift is the vacuum step of a blank, which is the same stack with a layer of HfO₂, less this stack's.", "check_against_measurements": "This method missed its check: for six elements, differences between mean shifts were 0.32 V off, where 0.25 was allowed and predicting no change gives 0.44. That supports a large change's direction, and not its size. The other quantities are unchecked. Measured with Al alone, in other stacks: +40 mV for each 10¹⁴/cm² (Suarez-Segovia et al., IEEE Electron Device Letters), and +0.12 V for 0.56 nm of its oxide (Zheng et al., IEEE Transactions on Electron Devices, 2022).", "limits": "There is no silicon channel, gate metal or fixed charge, and the layer was put at the interface by hand. The potentials have no explicit long-range electrostatics. PET-MAD's energies favour large dipoles more than r²SCAN's do, so it probably exaggerates differences between layers. The slab's free faces can set its gap. The melt's height is fixed by an assumed volume for each oxide, which the added thickness mostly repeats.", "note": "This is one small glass. Its step scatters from glass to glass by 0.6 to 1.2 V, depending on the layer, so only the mean of many is a prediction. A state's shares are as the DFT code divides it among the atoms, and another division would give other shares.", "zero_of_the_shifts": "The blank only adds HfO₂ to HfO₂, which should shift nothing, yet its vacuum step lies 0.26 ± 0.05 V from that of the stack with no layer, for an unknown cause. So the zero of these shifts is unsure by about that much, and those from the blank were mostly more negative than the measured ones.", "threshold_shift_of_all_cells_V": {"mean": 0.101, "standard_error": 0.066, "cells": 125, "mean_from_the_stack_with_no_layer": 0.368}, "r2SCAN": {"vacuum_step_hafnia_less_silica_eV": -1.248, "slab_gap_eV": 4.047, "highest_filled_state_shares": {"Si": 0.0, "O": 0.95, "Hf": 0.03, "Al": 0.01, "Ta": 0.0}, "lowest_empty_state_shares": {"Si": 0.0, "O": 0.34, "Hf": 0.13, "Al": 0.0, "Ta": 0.53}, "threshold_shift_V": -0.157, "largest_force_left_eV_per_angstrom": 0.22, "dopants": {"Al": {"effective_coordination_number": 4.09, "oxygen_bond_angstrom": 1.792, "share_of_its_oxygens_on_Si": 0.14, "share_of_its_oxygens_on_Hf": 0.57}, "Ta": {"effective_coordination_number": 4.74, "oxygen_bond_angstrom": 1.919, "share_of_its_oxygens_on_Si": 0.32, "share_of_its_oxygens_on_Hf": 0.47}}, "Si_O_Si_bridges": 44, "oxygens_on_one_Si": 8, "O_O_bonds": 0}, "structure_from_the_learned_potentials": {"cell_angstrom": [10.5, 10.5, 29.0], "elements": "Si O Si O O Si Si O Si O O O O Si O Si O O O O Si O Si O O Si Si Si O O O O Si O O Si O O O Si O O O Si O Si O O O O O O O Si Si O O O O O O O Si Si Si O Si O O Si O O O Hf O O O Hf Hf O Hf O O O O O O O O O O Hf O O O Hf O O O Hf O O O O O Hf O O O Hf O Hf O Hf Hf O Hf O O O O O Hf Hf O Hf Hf O O O Hf O Hf Hf O O Hf O O O Hf O Hf Hf O O O Al O O O O Al O O Al O O Al O Ta O Ta Ta O O Ta O", "tags": "000011000110111111111010000111101010110101001101010011001110000000001100122111212212122122211111112122112221221221221211122211112212211221222111111111111111111111111111", "positions_angstrom": [[4.75, 7.036, 8.647], [2.42, 5.132, 5.901], [0.911, 1.338, 6.166], [9.968, 1.146, 5.397], [8.295, 1.065, 12.027], [7.163, 5.494, 9.247], [4.015, 5.354, 6.279], [6.361, 6.863, 8.857], [9.177, 10.267, 5.83], [10.292, 7.751, 9.982], [4.297, 3.802, 11.834], [8.077, 5.046, 8.0], [1.994, 3.413, 13.106], [4.247, 0.432, 11.069], [5.961, 4.514, 9.768], [0.268, 7.44, 11.531], [2.211, 4.638, 10.746], [10.116, 8.531, 12.503], [4.541, 0.776, 9.487], [2.099, 8.843, 9.404], [1.492, 4.807, 9.308], [4.184, 5.686, 7.888], [2.99, 8.261, 10.641], [8.884, 2.545, 8.112], [4.571, 6.675, 5.49], [6.017, 2.934, 6.254], [1.333, 4.062, 6.494], [6.904, 1.55, 11.396], [1.885, 7.596, 11.63], [6.754, 3.121, 11.804], [5.613, 0.732, 11.896], [9.097, 10.41, 7.47], [9.595, 4.775, 10.93], [2.568, 8.235, 5.51], [2.962, 1.185, 11.663], [8.727, 3.839, 7.138], [0.416, 1.128, 12.403], [7.017, 1.322, 9.772], [7.56, 3.459, 6.049], [9.364, 8.53, 13.933], [10.188, 4.301, 6.501], [9.103, 9.969, 14.613], [1.618, 2.688, 5.66], [0.97, 7.788, 8.862], [1.661, 6.334, 8.834], [9.723, 1.627, 11.481], [4.386, 8.223, 7.586], [9.601, 3.3, 11.623], [6.209, 0.022, 7.506], [9.868, 1.035, 9.96], [0.701, 8.116, 7.328], [10.209, 9.089, 5.309], [10.412, 4.573, 9.56], [2.88, 4.493, 12.233], [6.171, 10.5, 5.876], [0.667, 1.459, 7.766], [8.188, 5.485, 10.529], [5.971, 5.774, 12.048], [4.045, 7.165, 10.08], [5.818, 1.536, 5.414], [7.659, 10.104, 5.3], [1.819, 3.884, 8.016], [4.148, 8.184, 5.964], [5.887, 1.155, 8.615], [1.2, 8.951, 6.024], [4.926, 4.071, 5.861], [9.696, 1.158, 8.356], [5.078, 9.391, 5.374], [10.325, 5.896, 11.897], [5.739, 4.289, 11.355], [1.77, 10.483, 6.036], [5.759, 2.565, 7.824], [4.459, 7.365, 18.482], [4.288, 2.421, 23.276], [0.288, 9.424, 21.688], [7.006, 5.837, 18.179], [6.089, 0.113, 15.339], [5.118, 9.388, 19.582], [6.954, 7.671, 22.173], [1.854, 5.389, 17.893], [4.291, 5.919, 23.275], [3.145, 0.671, 23.698], [1.164, 1.016, 15.004], [5.587, 7.669, 23.645], [9.411, 2.32, 14.898], [0.29, 5.923, 21.687], [5.538, 9.423, 21.689], [9.529, 0.931, 19.88], [0.335, 4.17, 23.642], [8.064, 2.421, 21.884], [8.066, 5.921, 21.882], [9.446, 4.252, 14.839], [6.593, 7.663, 20.044], [9.178, 9.056, 18.904], [6.695, 4.173, 20.047], [5.534, 5.978, 19.507], [9.768, 6.499, 17.994], [9.603, 4.204, 19.525], [8.394, 4.171, 23.695], [0.54, 5.757, 19.516], [5.536, 2.422, 21.689], [3.146, 7.672, 23.697], [1.589, 0.731, 19.98], [1.238, 7.587, 20.103], [0.285, 2.42, 21.685], [9.54, 2.42, 23.272], [3.144, 4.172, 23.7], [4.299, 0.897, 19.456], [5.586, 4.17, 23.645], [9.543, 9.42, 23.276], [0.623, 4.96, 15.47], [9.539, 5.92, 23.273], [0.338, 0.672, 23.644], [8.133, 4.032, 18.197], [1.703, 4.171, 22.172], [2.816, 9.422, 21.885], [2.805, 0.713, 18.062], [5.539, 5.92, 21.688], [6.629, 0.655, 20.141], [3.112, 9.33, 18.984], [1.822, 2.594, 17.986], [8.397, 0.673, 23.7], [4.29, 9.421, 23.274], [6.953, 0.671, 22.174], [0.754, 0.23, 17.594], [0.634, 9.399, 19.332], [7.911, 7.695, 18.052], [9.727, 2.428, 17.605], [2.814, 2.422, 21.887], [2.817, 5.92, 21.885], [5.568, 2.434, 19.582], [5.586, 0.673, 23.647], [1.703, 0.67, 22.17], [0.749, 6.748, 16.387], [3.608, 4.538, 15.846], [8.065, 9.421, 21.892], [1.705, 7.671, 22.171], [7.682, 8.143, 16.216], [8.396, 7.668, 23.699], [0.337, 7.672, 23.644], [6.952, 4.171, 22.171], [1.559, 4.102, 20.12], [8.067, 0.425, 18.722], [0.326, 2.425, 19.492], [4.414, 4.175, 18.842], [4.061, 2.021, 16.99], [7.81, 8.029, 13.505], [3.658, 6.025, 14.867], [2.798, 7.166, 15.922], [8.047, 5.172, 13.718], [3.609, 9.93, 16.64], [8.493, 0.27, 16.77], [3.139, 8.28, 17.407], [1.319, 8.25, 17.638], [3.115, 5.718, 13.231], [4.53, 0.684, 15.692], [3.919, 9.364, 11.322], [8.332, 4.534, 16.344], [7.543, 9.803, 15.599], [3.662, 1.215, 14.275], [6.782, 6.456, 13.579], [7.053, 2.302, 18.238], [3.083, 3.941, 17.484], [10.132, 1.103, 16.151], [5.386, 6.464, 14.768], [10.154, 7.531, 14.923], [2.087, 1.565, 13.347], [6.584, 9.456, 18.245]]}, "structure_after_r2SCAN": {"cell_angstrom": [10.5, 10.5, 29.0], "elements": "Si O Si O O Si Si O Si O O O O Si O Si O O O O Si O Si O O Si Si Si O O O O Si O O Si O O O Si O O O Si O Si O O O O O O O Si Si O O O O O O O Si Si Si O Si O O Si O O O Hf O O O Hf Hf O Hf O O O O O O O O O O Hf O O O Hf O O O Hf O O O O O Hf O O O Hf O Hf O Hf Hf O Hf O O O O O Hf Hf O Hf Hf O O O Hf O Hf Hf O O Hf O O O Hf O Hf Hf O O O Al O O O O Al O O Al O O Al O Ta O Ta Ta O O Ta O", "tags": "000011000110111111111010000111101010110101001101010011001110000000001100122111212212122122211111112122112221221221221211122211112212211221222111111111111111111111111111", "positions_angstrom": [[4.75, 7.036, 8.647], [2.42, 5.132, 5.901], [0.911, 1.338, 6.166], [9.968, 1.146, 5.397], [8.18, 1.026, 12.015], [7.159, 5.491, 9.257], [4.015, 5.354, 6.279], [6.361, 6.863, 8.857], [9.177, 10.267, 5.83], [10.278, 7.752, 9.958], [4.308, 3.73, 11.809], [8.077, 5.046, 8.0], [2.034, 3.207, 13.082], [4.142, 0.472, 11.003], [5.948, 4.551, 9.828], [0.277, 7.386, 11.484], [2.188, 4.501, 10.713], [10.078, 8.454, 12.445], [4.519, 0.763, 9.433], [2.107, 8.832, 9.387], [1.454, 4.761, 9.312], [4.184, 5.686, 7.888], [2.993, 8.263, 10.632], [8.884, 2.545, 8.112], [4.571, 6.675, 5.49], [6.017, 2.934, 6.254], [1.333, 4.062, 6.494], [6.808, 1.596, 11.403], [1.884, 7.594, 11.612], [6.771, 3.164, 11.86], [5.464, 0.861, 11.874], [9.097, 10.41, 7.47], [9.58, 4.722, 10.939], [2.568, 8.235, 5.51], [2.79, 1.192, 11.48], [8.727, 3.839, 7.138], [0.26, 0.937, 12.38], [6.978, 1.373, 9.79], [7.56, 3.459, 6.049], [9.28, 8.283, 13.821], [10.188, 4.301, 6.501], [9.074, 9.655, 14.638], [1.618, 2.688, 5.66], [0.97, 7.788, 8.862], [1.61, 6.304, 8.883], [9.61, 1.564, 11.475], [4.386, 8.223, 7.586], [9.556, 3.253, 11.705], [6.209, 0.022, 7.506], [9.814, 1.024, 9.957], [0.701, 8.116, 7.328], [10.209, 9.089, 5.309], [10.384, 4.462, 9.574], [2.848, 4.322, 12.186], [6.171, 10.5, 5.876], [0.667, 1.459, 7.766], [8.186, 5.449, 10.54], [5.919, 5.78, 12.194], [4.047, 7.165, 10.08], [5.818, 1.536, 5.414], [7.659, 10.104, 5.3], [1.819, 3.884, 8.016], [4.148, 8.184, 5.964], [5.887, 1.155, 8.615], [1.2, 8.951, 6.024], [4.926, 4.071, 5.861], [9.696, 1.158, 8.356], [5.078, 9.391, 5.374], [10.359, 5.843, 11.845], [5.737, 4.341, 11.424], [1.77, 10.483, 6.036], [5.759, 2.565, 7.824], [4.074, 6.848, 18.339], [3.882, 1.861, 23.064], [-0.118, 8.865, 21.476], [6.634, 5.305, 17.958], [5.78, -0.466, 15.093], [4.746, 8.839, 19.346], [6.548, 7.111, 21.961], [1.5, 4.795, 17.65], [3.885, 5.36, 23.063], [2.739, 0.112, 23.486], [0.956, 1.039, 14.984], [5.181, 7.11, 23.434], [8.931, 1.796, 14.667], [-0.116, 5.363, 21.476], [5.132, 8.864, 21.478], [9.19, 0.347, 19.61], [-0.071, 3.611, 23.431], [7.658, 1.861, 21.672], [7.66, 5.361, 21.671], [9.01, 3.737, 14.604], [6.233, 7.102, 19.831], [8.784, 8.457, 18.67], [6.312, 3.643, 19.836], [5.172, 5.433, 19.306], [9.389, 5.93, 17.714], [9.228, 3.681, 19.317], [7.988, 3.611, 23.484], [0.179, 5.202, 19.272], [5.13, 1.862, 21.477], [2.74, 7.112, 23.485], [1.227, 0.192, 19.762], [0.835, 7.033, 19.899], [-0.121, 1.86, 21.473], [9.134, 1.86, 23.06], [2.738, 3.612, 23.488], [3.975, 0.37, 19.089], [5.18, 3.61, 23.433], [9.136, 8.86, 23.064], [0.161, 4.43, 15.255], [9.133, 5.36, 23.061], [-0.068, 0.112, 23.433], [7.773, 3.479, 17.975], [1.297, 3.611, 21.96], [2.41, 8.862, 21.674], [2.407, 0.174, 17.791], [5.132, 5.361, 21.476], [6.227, 0.062, 19.929], [2.707, 8.816, 18.79], [1.502, 2.056, 17.838], [7.99, 0.113, 23.488], [3.884, 8.862, 23.062], [6.547, 0.111, 21.962], [0.378, -0.317, 17.358], [0.247, 8.865, 19.122], [7.55, 7.121, 17.764], [9.4, 1.989, 17.381], [2.407, 1.862, 21.675], [2.411, 5.36, 21.674], [5.221, 1.884, 19.388], [5.18, 0.113, 23.435], [1.297, 0.111, 21.959], [0.443, 6.202, 16.179], [3.375, 4.108, 15.64], [7.659, 8.862, 21.68], [1.299, 7.111, 21.96], [7.363, 7.596, 15.863], [7.99, 7.108, 23.487], [-0.069, 7.113, 23.432], [6.546, 3.611, 21.96], [1.173, 3.564, 19.918], [7.682, -0.197, 18.53], [-0.031, 1.886, 19.279], [4.071, 3.596, 18.575], [3.624, 1.48, 16.616], [7.675, 8.042, 13.397], [3.495, 5.67, 14.802], [2.465, 6.671, 15.808], [7.944, 5.204, 13.753], [3.284, 9.353, 16.442], [8.085, -0.151, 16.61], [2.756, 7.745, 17.267], [0.931, 7.693, 17.474], [2.974, 5.576, 13.151], [4.2, 0.055, 15.453], [3.901, 9.392, 11.291], [7.866, 3.932, 16.104], [7.303, 9.356, 15.364], [3.353, 0.468, 13.989], [6.653, 6.458, 13.799], [6.716, 1.744, 18.08], [2.777, 3.354, 17.196], [9.809, 0.704, 15.927], [5.166, 6.21, 14.862], [9.986, 7.18, 14.739], [1.924, 1.356, 13.24], [6.212, 8.84, 17.988]]}, "run_times": ["melt and quench of 2 cells with the learned potential PET-MAD, 64 runs (168 atoms): 2,241 to 5,120 s each on 4 vCPUs (AMD EPYC, Intel Xeon).", "r²SCAN relaxation, 128 runs (168 atoms): 85 to 1,260 s each on 16 vCPUs (AMD EPYC, Intel Xeon).", "HSE06 single point, 3 runs (168 atoms): 426 to 1,190 s each on 16 vCPUs (AMD EPYC, Intel Xeon)."]}